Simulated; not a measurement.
{"formula": "Co(SH)S", "space_group": "P2_1/m", "property": "refractive index and optical absorption", "method": {"name": "r²SCAN+rVV10 by independent particles, moved to HSE06's gap, without excitons, local fields, phonons or spin–orbit coupling", "program": "dft", "known_error": "In our tests on 54 crystals with direct gaps over 1.2 eV, it missed the refractive index measured below the gap by 3% on average, while Abbe numbers were about a quarter too high, and absorption near the edge was often only half the measured."}, "notes": ["Local fields would lower the index and the absorption most for light polarised perpendicular to its layers. In our tests on four layered semiconductors, that index less the one within the layers was 0.2 to 0.6 too high, so a large birefringence may be half the real one, and a small one many times too small or of the wrong sign.", "The onsets share the error of HSE06's gap. In our tests on eight compounds of Cr, Fe, Co or Ni without moments, HSE06's gap was always wider than the measured one, by 0.5 to 2.3 eV, about as much as it lay above plain r²SCAN's.", "Coordinates of k are in the reciprocal axes of the conventional cell."], "caution": "Some of these results are doubtful; see the notes after them.", "structure": {"cell": {"a": 5.877, "b": 3.361, "c": 6.094, "beta": 107.16}, "sites": [["Co", "2e", 0.2421, 0.25, 0.0017], ["H", "2e", 0.731, 0.25, 0.4254], ["S", "2e", 0.6432, 0.25, 0.1871], ["S", "2e", 0.8601, 0.25, 0.8008]], "relaxed_in": "r²SCAN+rVV10", "starting_structure": "a calculated one from the Alexandria database"}, "values": {"refractive_index_at_long_wavelengths": 2.95, "electronic_permittivity": 8.73, "refractive_index_at_589_nm": 3.7, "refractive_index_at_589_nm_by_polarisation": {"at 33° from c": 3.33, "along b": 3.71, "at 16° from a": 4.02}, "birefringence_at_long_wavelengths": 0.283, "birefringence_at_589_nm": 0.695, "abbe_number": null, "onset_of_direct_absorption_at_1_per_μm_eV": 2.11, "onset_above_band_gap_eV": 0.18, "onset_of_direct_absorption_at_10_per_μm_eV": 2.4, "direct_absorption_at_589_nm_per_μm": 0, "efficiency_of_an_ideal_solar_cell_0.5_μm_thick_by_direct_absorption_percent": 18.2}, "ground_state": {"method": "r²SCAN+rVV10", "program": "dft", "energy_above_hull_meV_per_atom": 48, "magnetic_order": "none"}, "notes_on_the_results": {"notes": ["Every transition is moved up by 0.92 eV, which makes the least direct gap 2.11 eV, as in HSE06. The band gap in HSE06 is 1.93 eV, and without phonons nothing is absorbed between the two.", "The transition across r²SCAN+rVV10's least direct gap, at the zone-boundary point k = (0.5, 0, 0), is weak: its Kane energy 2|p|²/m is 0.51 eV, as a mean over polarisations. The first transition at that point whose mean Kane energy is 1 eV or more lies 0.67 eV higher.", "Some polarisation reaches 1 per μm at 2.11 eV, and at 2.32 eV all of them do, a spread of 0.21 eV. The first polarisation lies at 36° from c and the last at 49° from a, 86° apart.", "Up to 9 eV, the mean ε₂, smoothed by 0.1 eV, has peaks of 13 at 3.6 eV, 8.0 at 5.4 eV and 7.5 at 7.0 eV.", "The mean index rises by 0.9387 from 656 to 486 nm, for an Abbe number of 2.9, which doesn't count, since the crystal absorbs at or near those wavelengths.", "Sunlight (AM1.5G) offers 16.2 mA/cm² above the band gap of 1.93 eV, of which a film 500 nm thick on a mirror, with no reflection at its front, absorbs 12.2 by direct transitions. With only the radiative loss of a perfect absorber with that gap, a film's efficiency would be 18.2%.", "If this gap lies between the filled and the empty d levels of Co, HSE06 may overstate it, since in pyrite it sets such levels over 1 eV farther apart than GW does (Zhang and Jiang, 2021, Front. Chem. 9, 747972). The onsets would then be too high, and the index too low.", "The remaining notes are on the crystal's structure and ground state.", "At its size, the gap in r²SCAN+rVV10 is typically 20 to 40% too narrow, by our tests, and can be under half the real one."]}, "run_times": {"this_property": ["HSE06 single point with band energies (8 atoms, 128 k-points, bands at 8 k-points): 16 s on 16 vCPUs (Intel Xeon).", "r²SCAN+rVV10 single point with independent-particle optics (8 atoms, 144 k-points, 72-point k-mesh for the optics, 66 bands, k·p interpolation between the k-points): 28 s on 4 vCPUs (Intel Xeon).", "r²SCAN+rVV10 single point with independent-particle optics (8 atoms, 144 k-points, 1 k-point for the optics, 22 empty bands): 24 s on 4 vCPUs (Intel Xeon).", "Together these used 7.7 vCPU-minutes."]}}